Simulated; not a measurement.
{"formula": "CuP4S3I", "space_group": "Cmce", "property": "spin–orbit splittings at the band edges", "method": {"name": "r²SCAN with spin–orbit coupling", "program": "dft", "known_error": "In our tests on 11 semiconductors with no atom heavier than tellurium, r²SCAN's split-off energies were typically 5% under the measured ones (in Carrier and Wei, arXiv:cond-mat/0403409), while its gaps are usually too narrow, and its spin splittings have had only one test against measurement (Sakano et al., arXiv:1205.3005)."}, "notes": ["The bands, and so the gap, were made self-consistent with spin–orbit coupling, with no atom moved.", "The crystal has an inversion, which with time reversal keeps every level twofold, so no band's spins are split.", "Coordinates of k are in the reciprocal axes of the conventional cell.", "The remaining notes are on the crystal's structure and ground state.", "r²SCAN binds monovalent Cu in halides too weakly against divalent Cu and the metal, by 0.3 to 0.5 eV for each Cu atom in our tests against measurement. So it makes the real CuCl, CuBr and CuI unstable, and halides with less Cu too stable.", "r²SCAN+rVV10 puts Cu's and Ag's filled d levels too high, so such a compound's gap is typically 0.6 to 1.1 eV too narrow, and can close."], "structure": {"cell": {"a": 7.797, "b": 21.595, "c": 10.322}, "sites": [["Cu", "8d", 0.1979, 0, 0], ["P", "8f", 0, 0.1228, 0.2811], ["P", "8f", 0, 0.2211, 0.5296], ["P", "16g", 0.1431, 0.0835, 0.4544], ["S", "8f", 0, 0.2179, 0.3241], ["S", "16g", 0.2072, 0.1605, 0.5673], ["I", "8f", 0, 0.0347, 0.8092]], "relaxed_in": "r²SCAN+rVV10", "starting_structure": "a calculated one from the Materials Project"}, "values": {"r²SCAN_gap_without_the_coupling_eV": 1.72, "r²SCAN_gap_with_the_coupling_eV": 1.66, "valence_top_at": "Γ", "conduction_bottom_at": "near k = (0, 0.5, 0)", "valence_spin_splitting_meV": 0, "valence_spin_splitting_coefficient_α_eV_Å": 0, "conduction_spin_splitting_meV": 0, "conduction_spin_splitting_coefficient_α_eV_Å": 0}, "ground_state": {"method": "r²SCAN+rVV10", "program": "dft", "energy_above_hull_meV_per_atom": 12, "magnetic_order": "none"}, "notes_on_the_results": {"notes": ["Without the coupling, neither edge is a threefold level that lies clear of the other bands, so no split-off energy is given."]}, "run_times": {"this_property": ["r²SCAN single point, 2 runs (36 atoms): 11 s (3×3×3 k-mesh) and 19 s (48 k-points) on 16 vCPUs (AMD EPYC).", "r²SCAN single point with band energies, 2 runs (36 atoms, 3×3×3 k-mesh): 13 s (bands at 9 k-points) and 25 s (bands at 36 k-points) on 16 vCPUs (AMD EPYC).", "r²SCAN+SOC single point with band energies (36 atoms, 3×3×3 k-mesh, with a search for the band edges over many further k-points): 42 s on 16 vCPUs (AMD EPYC).", "Together these used 29 vCPU-minutes."]}}